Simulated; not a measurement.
{"formula": "Fe2As", "space_group": "P4/nmm", "property": "magnetic moments under pressure", "method": {"name": "r²SCAN, from cells of slightly less and more volume with the shape and atoms relaxed, at 0 K", "program": "dft", "known_error": "In our tests of r²SCAN on three strongly magnetic metals, the net moment's fall with pressure was within 12% of the measured one in two of them, but three times too small in YFe₂, and in 29 crystals whose d ln m/d ln V was 1 or more, another meta-GGA found no magnetic order in half, and typically differed by a factor of two in the rest."}, "notes": ["The remaining notes are on the crystal's structure and ground state.", "r²SCAN puts the magnetic metals Cr, Fe and Co too low in energy beside many of their compounds, so one that has been made can seem unstable, most of all where that element is among its competing phases.", "r²SCAN can give a metal moments that are too large, or that the real one lacks, and can choose the wrong order."], "caution": "The crystal's structure or ground state is in some doubt; see the notes after the results.", "structure": {"origin_choice": 2, "cell": {"a": 3.83, "c": 5.72}, "sites": [["Fe", "2a", 0.75, 0.25, 0], ["Fe", "2c", 0.25, 0.25, 0.2793], ["As", "2c", 0.25, 0.25, 0.7186]], "relaxed_in": "r²SCAN", "starting_structure": "a measured one from the Crystallography Open Database"}, "values": {"log_moment_slope_with_log_volume": 0.6, "hydrostatic_bulk_modulus_GPa": 107}, "measured": ["The measured bulk modulus is 168.6 GPa, by x-ray diffraction under pressure (Dai et al., Crystals, 2020).", "A bulk modulus that is fitted to volumes under pressure depends on how fast the fit lets it rise with pressure, and can be off by several per cent. At room temperature it also tends to lie below its value at 0 K."], "ground_state": {"method": "r²SCAN", "program": "dft", "energy_above_hull_meV_per_atom": 42, "magnetic_order": "antiferromagnetic"}, "notes_on_the_results": {"notes": ["With 2% less and more volume (steps of 0.02 in ln V), and the shape and atoms relaxed, in the same magnetic order, the pressure changes by +2.21 and −2.07 GPa, which is a bulk modulus of 107 GPa. Each 1% of volume changes a by 0.39% and c by 0.22%.", "The integral of the spin density's size, which is 1.97 μB per atom, changes by −1.26% when squeezed and by +1.12% when stretched, so d ln m/d ln V is 0.60.", "The remaining notes are on the crystal's structure and ground state.", "Its volume ends 7% larger than in the measured structure from which it began, which is beyond the usual error.", "Learned potentials relaxed some other structures of this formula and put them higher, and DFT didn't calculate them, so one may still be lower."]}, "run_times": {"this_property": ["r²SCAN relaxation in a fixed cell, 5 runs (12 atoms, 486 k-points, spin-polarised): from 14 s (3 steps) to 18 s (4 steps) on 16 vCPUs (AMD EPYC), summing to 78 s."]}}